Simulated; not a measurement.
{"formula": "TiP2", "space_group": "Pnma", "property": "surface energy and work function", "of": {"face": "(1 0 0)", "termination": "P, with P at 0.20 Å and Ti at 0.89 Å beneath it as cut"}, "method": {"name": "r²SCAN on a slab", "program": "dft", "known_error": "In our r²SCAN tests, work functions were 0.2 eV too low on average and up to 0.7 (37 faces of 16 crystals), and five elements' mean surface energies within 21% of measurement; compounds' are untested."}, "notes": ["The surface stress is rough: in our test on one face of a metal, it went from 0.8 to 1.9 N/m with the mesh and the thickness.", "The cut breaks 21.7 Ti–P (2.60 to 2.61 Å) and 7.2 P–P (2.34 Å) bonds per nm², for the two new faces together.", "The slab is bare and stoichiometric. A learned potential (PET-OMat) chose its cut and starting positions, from which r²SCAN relaxed it. A reconstruction may have been missed, and no other thickness was tried."], "values": {"surface_energy_J_per_m2": 1.3, "work_function_eV": 4.95, "tensile_surface_stress_averaged_over_directions_N_per_m": 2.1, "outer_atoms_move_out_from_slab_middle_A": {"P": -0.11}}, "structure": {"cell": {"a": 6.158, "b": 3.351, "c": 8.268}, "sites": [["Ti", "4c", 0.2329, 0.25, 0.166], ["P", "4c", 0.0884, 0.25, 0.8624], ["P", "4c", 0.1208, 0.25, 0.46]], "relaxed_in": "r²SCAN", "starting_structure": "a calculated one from the Materials Project", "slab": {"atoms": 24, "thickness_A": 12.3, "surface_cell": {"a": 3.35, "b": 8.27, "gamma": 90.0}}}, "ground_state": {"method": "r²SCAN", "program": "dft", "energy_above_hull_meV_per_atom": 0, "magnetic_order": "none"}, "run_times": {"this_property": ["The learned potential PET-OMat, first guess at the structure, which DFT may not use (12 atoms): 12 s on 4 vCPUs (AMD EPYC).", "The learned potential PET-OMat, screening and relaxations of candidate slabs, 3 runs (at most 112 atoms): from 42 s (1 face) to 4.3 min (14 faces) on 16 vCPUs (AMD EPYC), summing to 5.9 min.", "r²SCAN relaxation in a fixed cell, 5 runs (cell with vacuum): from 23 s (24 atoms, 55 k-points, 6 steps) to 86 s (48 atoms, 33 k-points, 6 steps) on 16 vCPUs (AMD EPYC), summing to 4.9 min.", "r²SCAN single point, 9 runs: from 11 s (12 atoms, 1,224 k-points) to 83 s (48 atoms, 85 k-points, cell with vacuum) on 16 vCPUs (AMD EPYC), summing to 4.8 min.", "Together these used 4.2 vCPU-hours.", "These runs were for 5 cuts of its faces together."]}}